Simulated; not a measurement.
{"formula": "KPu4Cl12", "space_group": "Im-3", "property": "relaxed structure and formation energy", "method": {"name": "r²SCAN+U (U = 1 eV on Pu)", "program": "dft", "known_error": "On 18 oxides and halides of Np and Pu in our tests, each left out of the fit of its elements' energies, it missed measured formation enthalpies by 0.04 eV per atom on average, but, partly against estimated enthalpies, it put some halides 0.05 to 0.27 too low."}, "notes": ["A learned potential took the relaxation's first steps, and DFT finished it. No distortion of lower symmetry was looked for, except any that an order of spins or orbitals brings, so the crystal may be unstable against one.", "The values with spin–orbit coupling rest on a further run, with no atom moved and the spins started along c. All the others leave it out.", "The hull is built from a list of measured and predicted phases of these elements, in the same method. Most of those were relaxed by a learned potential and then loosely by DFT, which in a few left the potential's cell as it was.", "The energies of the metals with a U, and of O₂, F₂ and Cl₂, each have a shift that is fitted to measured formation enthalpies.", "The density takes Pu's mass number as 244.", "The states at the Fermi level are averaged over about 0.1 eV.", "The formation energy is relative to bcc K, Pu's fitted energy and Cl₂'s fitted energy.", "Our list of phases has no other structure of this formula, so none was compared.", "The moments on plutonium are the spins alone, without the orbital moment, which opposes the spin and is usually as large or larger. The real moments on plutonium, and their order, may be quite different, or they may vanish. With five 5f electrons plutonium's real moment is about 1 μB at most, and with six it is zero, so a larger spin here doesn't mean a larger real moment.", "Plutonium has no stable isotope, so this crystal is radioactive.", "The formation energy isn't corrected for spin–orbit coupling.", "r²SCAN+U can choose the wrong magnetic order, or give one to a crystal that really has none."], "caution": "Some of these results are doubtful; see the notes after them.", "values": {"formation_energy_eV_per_atom": -2.38, "energy_above_hull_meV_per_atom": 63, "band_gap_eV": 0.0, "states_at_fermi_level_per_eV_per_atom": 0.59, "unenhanced_sommerfeld_coefficient_mJ_per_K2_per_mol_of_atoms": 1.39, "density_g_per_cm3": 4.16, "volume_Å3_per_atom": 33.84, "magnetic_order": "ferromagnetic", "kind_of_order_is_decided_in_this_method": false, "net_moment_μB_per_formula_unit": 21.0, "band_gap_with_spin_orbit_eV": 0.0, "states_at_fermi_level_with_spin_orbit_per_eV_per_atom": 0.66, "dimensions_of_bonding": 3, "is_polar": false, "nearest_neighbours_Å": {"Pu–Cl": 2.77, "K–Cl": 3.56}, "neighbours": {"K": "12 Cl at 3.56 Å [KCl₁₂ icosahedron]", "Pu": "6 Cl at 2.77 Å [PuCl₆ octahedron, angles 86 to 94°]", "Cl": "2 Pu at 2.77 Å (143° apart) and 1 K at 3.56 Å"}, "lowest_mixture_of_other_formulas": [{"formula": "Pu2Cl5", "space_group": "C2/c", "share_of_atoms": 0.412, "formation_energy_eV_per_atom": -2.451, "structure_is_from": "OQMD"}, {"formula": "PuCl3", "space_group": "P6_3/m", "share_of_atoms": 0.353, "formation_energy_eV_per_atom": -2.461, "structure_is_from": "the Materials Project"}, {"formula": "K2PuCl5", "space_group": "Pnma", "share_of_atoms": 0.235, "formation_energy_eV_per_atom": -2.403, "structure_is_from": "the Materials Project"}], "energy_above_that_mixture_meV_per_atom": 63}, "structure": {"cell": {"a": 10.479}, "sites": [["K", "2a", 0, 0, 0], ["Pu", "8c", 0.25, 0.25, 0.25], ["Cl", "24g", 0, 0.1759, 0.291]], "relaxed_in": "r²SCAN+U (U = 1 eV on Pu)", "before_relaxation": {"source": "a calculated one from the Alexandria database", "space_group": "Im-3", "cell": {"a": 10.496}, "sites": [["K", "2a", 0, 0, 0], ["Pu", "8c", 0.25, 0.25, 0.25], ["Cl", "24g", 0, 0.1825, 0.2893]]}}, "notes_on_the_results": {"notes": ["Through its 6 Cl, Pu shares corners with 6 Pu (Pu–Cl–Pu 143°). That count leaves out K.", "The magnetic order is undecided, since the lowest states are too close to rank with confidence.", "An order of the f orbitals strains the crystal by up to 0.3% and shifts atoms by up to 0.01 Å, which is averaged out in the structure that is given.", "Occupations of the f shells' natural orbitals, out of 1 for each spin, with U = 1 eV on Pu: Pu, majority 1.00, 0.99 × 4, 0.29, 0.05 and minority 0.03 × 3, 0.01 × 3, 0.00. These 5f orbitals are found without spin–orbit coupling, which would mix them, so the real states are combinations of them.", "The electrons with a U may settle in several states, and this is the lowest that a search found in this cell. The orbitals with a U have less symmetry than the starting structure, and the atoms were free to follow.", "Its Fermi level lies less than 0.1 eV above a gap of about 1.3 eV, with 1 electron between them for every 17 atoms.", "The crystal comes out as a metal with its U, which suits insulators: a U favours moments, and an order of charges or orbitals that would open a gap can be missed."]}, "run_times": {"relaxation_and_ground_state": ["The learned potential PET-OMat, first guess at the structure, which DFT may not use (17 atoms): 10 s on 4 vCPUs (AMD EPYC).", "r²SCAN+U single point, 7 runs (17 atoms, spin-polarised): from 40 s (2×2×2 k-mesh, light settings) to 4.5 min (3×3×3 k-mesh) on 4 vCPUs (Intel Xeon), summing to 15 min.", "r²SCAN+U single point, 10 runs (spin-polarised, light settings): from 52 s (17 atoms, 32 k-points) to 3.7 min (68 atoms, 8 k-points) on 16 vCPUs (Intel Xeon), summing to 16 min.", "r²SCAN+U search for the lowest filling of the orbitals, 3 runs (17 atoms, spin-polarised, light settings): from 55 s (4 k-points) to 22 min (2×2×2 k-mesh) on 4 vCPUs (Intel Xeon), summing to 24 min.", "r²SCAN+U relaxation, 6 runs (spin-polarised): from 3.1 min (17 atoms, 72 k-points, 2 steps) to 67 min (34 atoms, 96 k-points, 4 steps) on 16 vCPUs (Intel Xeon), summing to 1.7 h.", "r²SCAN+U relaxation (68 atoms, 48 k-points, spin-polarised, 4 steps): 26 min on 32 vCPUs (Intel Xeon).", "r²SCAN+U single point with band energies, 2 runs (17 atoms, 192 k-points, spin-polarised): 3.0 min (bands at 47 k-points) and 5.3 min (bands at 107 k-points) on 16 vCPUs (Intel Xeon).", "r²SCAN+U single point with density of states (17 atoms, 32 k-points, 256-point k-mesh for the density of states, spin-polarised): 63 s on 16 vCPUs (Intel Xeon).", "r²SCAN+U+SOC single point with density of states (17 atoms, 32 k-points, 256-point k-mesh for the density of states): 13 min on 16 vCPUs (Intel Xeon).", "Together these used 54 vCPU-hours."]}}